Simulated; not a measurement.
{"material": "amorphous Ga₀.₉Ta₀.₁O₁.₆ on Ge", "family": "amorphous insulators on silicon, germanium and other cubic channels", "design": {"channel": "Ge", "host": "Ga", "guest": "Ta", "share": 0.1, "nitrogen": 0}, "what": "one periodic stack of amorphous Ga₀.₉Ta₀.₁O₁.₆ and Ge(001), with two interfaces", "formula": "Ga50Ta6Ge88O106", "method": "A stack is periodic, with two abrupt interfaces on Ge(001), and has no native oxide, interlayer, hydrogen or fixed charge. The insulator has just enough extra anions to take the electrons of the faces' cut bonds. The insulator was melted and quenched between the faces by the learned potential PET-MAD, with every mass set to 25 u, under restraints that keep the channel whole, its back bonds free of anions, the anions apart and the film unpolarised. Then r²SCAN relaxed it for up to about eight steps at one k-point, with the channel's inner planes held, and lined up the two sides by the potentials at their atoms. The insulator's edges are medians over 6 cells of the glass alone, which PET-MAD quenched and r²SCAN relaxed. They are from PBE0 with 1/ε∞ of exact exchange, in one snapshot of PET-MAD's zero-point and 300 K vibrations. The channel's edges are HSE06's at r²SCAN's lattice, with the valence edge raised as spin–orbit coupling raises r²SCAN's. The code is our DFT code, but for the channel's lattice and spin–orbit shift and the glass's ε∞, which are VASP's.", "check_against_measurements": {"summary": "This method failed its check, against internal photoemission from one group on 12 channels and photoemission from seven groups on silicon. Between channels, a change in the insulator's conduction edge over the channel's valence edge was 0.68 eV off (root mean square), where 0.5 was allowed and predicting no change gives 0.70. A change of insulator was 0.69 eV off for electrons, against 0.64, and 0.87 for holes, against 0.92. Without silica, both were about twice as far off as predicting no change. Against internal photoemission, the conduction edges of insulators other than silica lay 0.5 eV too low on silicon, on average, and 0.5 eV too high on germanium. Barriers for holes were 0.7 eV too high on average, and Al₂O₃'s and HfO₂'s on silicon 0.9 to 2.3 eV too high. Nine of the alloy channels weren't compared, SiGe among them. The channel's gap, which the barrier for electrons subtracts, is unchecked, as are the density, the permittivity and the bonds.", "properties": {}}, "caveats": ["The potential feels no long-range field, and it sets where the ions near the interface end up, and so the interface's dipole. Melting eight pairs again in r²SCAN moved their mean barriers by up to 0.7 eV, and the standard errors leave that out.", "A stack has a gap if r²SCAN gives it over 0.3 eV at its one k-point. The others are averaged in, and the mean is unsound if they are the majority.", "By our own rule, a cell is partly crystallised if its cations' strongest Bragg peak is over half a perfect crystal's. Glassy ones have 0.15 to 0.4 of it, and some lie between.", "The hybrid's gaps of these glasses can miss those of real films by about 2 eV either way. Silica's is 9.9 eV against a measured 8.9 (Afanas'ev and Stesmans, 2000)."], "this_stack": {"electron_barrier_ev": 0.226, "hole_barrier_ev": 4.155, "r2scan_gap_at_one_k_point_ev": 0.576}, "mean_of_all_stacks": {"electron_barrier_ev": 0.684, "hole_barrier_ev": 3.696, "percent_with_a_gap": 100.0}, "partly_crystallised": false, "strongest_bragg_peak_of_the_cations": 0.188, "mean_atom_of_the_channel_faces": {"bonds_to_insulator_anions": 2.125, "bonds_to_insulator_cations": 0.062, "bonds_along_the_face": 0.0, "share_with_under_four_bonds": 0.0}, "largest_force_left_ev_angstrom": 0.12, "quench_ps": 13.8, "structure_from_learned_potential": {"lattice_angstrom": [[11.361, 0.0, 0.0], [0.0, 11.361, 0.0], [0.0, 0.0, 32.91]], "sites_fractional": [["Ge", 0.9653, 0.9829, 0.44], ["Ge", 0.285, 0.2546, 0.4247], ["Ge", 0.0529, 0.5189, 0.4411], ["Ge", 0.2453, 0.7572, 0.4411], ["Ge", 0.5355, 0.0232, 0.4275], ["Ge", 0.7324, 0.2401, 0.4276], ["Ge", 0.486, 0.4679, 0.4269], ["Ge", 0.7662, 0.7599, 0.436], ["Ge", 0.1348, 0.3759, 0.3905], ["Ge", 0.3892, 0.1175, 0.3828], ["Ge", 0.1214, 0.8826, 0.3953], ["Ge", 0.3786, 0.6358, 0.3941], ["Ge", 0.6284, 0.3732, 0.3825], ["Ge", 0.8761, 0.1224, 0.39], ["Ge", 0.6398, 0.8739, 0.3881], ["Ge", 0.8888, 0.618, 0.3964], ["Ge", 0.0024, 0.2521, 0.348], ["Ge", 0.2465, 0.9969, 0.3468], ["Ge", 0.0025, 0.7507, 0.3494], ["Ge", 0.2554, 0.5068, 0.3474], ["Ge", 0.5025, 0.2507, 0.3416], ["Ge", 0.7554, 0.0022, 0.3446], ["Ge", 0.5039, 0.7524, 0.3476], ["Ge", 0.759, 0.507, 0.3471], ["Ge", 0.125, 0.125, 0.3021], ["Ge", 0.375, 0.375, 0.3021], ["Ge", 0.125, 0.625, 0.3021], ["Ge", 0.375, 0.875, 0.3021], ["Ge", 0.625, 0.125, 0.3021], ["Ge", 0.875, 0.375, 0.3021], ["Ge", 0.625, 0.625, 0.3021], ["Ge", 0.875, 0.875, 0.3021], ["Ge", 0.0, 0.0, 0.2589], ["Ge", 0.25, 0.25, 0.2589], ["Ge", 0.0, 0.5, 0.2589], ["Ge", 0.25, 0.75, 0.2589], ["Ge", 0.5, 0.0, 0.2589], ["Ge", 0.75, 0.25, 0.2589], ["Ge", 0.5, 0.5, 0.2589], ["Ge", 0.75, 0.75, 0.2589], ["Ge", 0.125, 0.375, 0.2158], ["Ge", 0.375, 0.125, 0.2158], ["Ge", 0.125, 0.875, 0.2158], ["Ge", 0.375, 0.625, 0.2158], ["Ge", 0.625, 0.375, 0.2158], ["Ge", 0.875, 0.125, 0.2158], ["Ge", 0.625, 0.875, 0.2158], ["Ge", 0.875, 0.625, 0.2158], ["Ge", 0.0, 0.25, 0.1726], ["Ge", 0.25, 0.0, 0.1726], ["Ge", 0.0, 0.75, 0.1726], ["Ge", 0.25, 0.5, 0.1726], ["Ge", 0.5, 0.25, 0.1726], ["Ge", 0.75, 0.0, 0.1726], ["Ge", 0.5, 0.75, 0.1726], ["Ge", 0.75, 0.5, 0.1726], ["Ge", 0.125, 0.125, 0.1295], ["Ge", 0.375, 0.375, 0.1295], ["Ge", 0.125, 0.625, 0.1295], ["Ge", 0.375, 0.875, 0.1295], ["Ge", 0.625, 0.125, 0.1295], ["Ge", 0.875, 0.375, 0.1295], ["Ge", 0.625, 0.625, 0.1295], ["Ge", 0.875, 0.875, 0.1295], ["Ge", 0.9992, 0.999, 0.0845], ["Ge", 0.2517, 0.2472, 0.083], ["Ge", 0.0036, 0.4974, 0.0852], ["Ge", 0.2557, 0.7466, 0.0842], ["Ge", 0.4977, 0.9996, 0.0842], ["Ge", 0.7561, 0.247, 0.0847], ["Ge", 0.5064, 0.4952, 0.0867], ["Ge", 0.7523, 0.7458, 0.0856], ["Ge", 0.1286, 0.3783, 0.0387], ["Ge", 0.3702, 0.1133, 0.0382], ["Ge", 0.1136, 0.8581, 0.0429], ["Ge", 0.3939, 0.6237, 0.0422], ["Ge", 0.636, 0.3758, 0.043], ["Ge", 0.8756, 0.1245, 0.0387], ["Ge", 0.6235, 0.8716, 0.0426], ["Ge", 0.8574, 0.5974, 0.0433], ["Ge", 0.0148, 0.2373, 0.9947], ["Ge", 0.2354, 0.9745, 0.9969], ["Ge", 0.9677, 0.7395, 0.0035], ["Ge", 0.2869, 0.487, 0.9982], ["Ge", 0.5034, 0.2549, 0.0023], ["Ge", 0.7698, 0.968, 0.9987], ["Ge", 0.5462, 0.7168, 0.9983], ["Ge", 0.7113, 0.4997, 0.9837], ["Ga", 0.5108, 0.5629, 0.6009], ["O", 0.437, 0.4004, 0.8851], ["Ga", 0.7074, 0.6982, 0.8631], ["Ga", 0.931, 0.58, 0.9223], ["O", 0.4358, 0.8909, 0.878], ["Ga", 0.0411, 0.0786, 0.7585], ["O", 0.4852, 0.8607, 0.5554], ["O", 0.7511, 0.9083, 0.5831], ["Ga", 0.1187, 0.834, 0.7253], ["Ga", 0.3463, 0.3572, 0.9289], ["O", 0.3904, 0.5619, 0.7005], ["Ga", 0.2823, 0.5224, 0.6642], ["Ga", 0.905, 0.5004, 0.8357], ["O", 0.5965, 0.308, 0.546], ["Ga", 0.2019, 0.1501, 0.9302], ["O", 0.3617, 0.8241, 0.8076], ["O", 0.1447, 0.6033, 0.6516], ["O", 0.5317, 0.1012, 0.8654], ["O", 0.6042, 0.7486, 0.8199], ["O", 0.7027, 0.9128, 0.7247], ["Ga", 0.1927, 0.8405, 0.8097], ["O", 0.4877, 0.9824, 0.9497], ["O", 0.6342, 0.4609, 0.6128], ["O", 0.6911, 0.6729, 0.746], ["Ga", 0.2908, 0.363, 0.5945], ["O", 0.838, 0.6006, 0.8755], ["Ga", 0.1505, 0.2473, 0.6864], ["O", 0.5001, 0.9478, 0.471], ["Ga", 0.396, 0.2574, 0.6725], ["Ga", 0.124, 0.3458, 0.7828], ["O", 0.1623, 0.0687, 0.6218], ["O", 0.3787, 0.3667, 0.4458], ["O", 0.8664, 0.8676, 0.4555], ["O", 0.1298, 0.9446, 0.7678], ["O", 0.0076, 0.0523, 0.4844], ["O", 0.4181, 0.3161, 0.7302], ["O", 0.2548, 0.3552, 0.6566], ["O", 0.9036, 0.6807, 0.8031], ["O", 0.5827, 0.469, 0.9553], ["O", 0.7841, 0.1413, 0.5255], ["Ga", 0.6545, 0.286, 0.706], ["Ga", 0.1366, 0.8804, 0.8944], ["Ta", 0.7643, 0.5296, 0.7482], ["Ga", 0.8679, 0.7868, 0.603], ["O", 0.3574, 0.1913, 0.9198], ["O", 0.5552, 0.275, 0.6616], ["O", 0.0042, 0.9471, 0.9187], ["O", 0.0781, 0.5248, 0.8993], ["Ta", 0.8311, 0.892, 0.689], ["Ga", 0.4809, 0.4021, 0.5236], ["O", 0.7554, 0.9626, 0.9448], ["Ga", 0.6526, 0.5729, 0.5069], ["Ga", 0.3868, 0.4413, 0.8322], ["Ga", 0.1236, 0.7723, 0.6289], ["O", 0.5223, 0.7217, 0.615], ["Ga", 0.9064, 0.3027, 0.6083], ["O", 0.6873, 0.702, 0.478], ["O", 0.6769, 0.3399, 0.883], ["O", 0.2385, 0.9816, 0.9381], ["O", 0.7258, 0.1617, 0.8159], ["Ta", 0.446, 0.9756, 0.8275], ["O", 0.0403, 0.4538, 0.4886], ["O", 0.3661, 0.5019, 0.6129], ["O", 0.6277, 0.4408, 0.727], ["O", 0.2881, 0.819, 0.4876], ["O", 0.9904, 0.8772, 0.6313], ["O", 0.6893, 0.6562, 0.9878], ["Ga", 0.678, 0.8116, 0.7743], ["Ga", 0.6106, 0.2376, 0.845], ["Ga", 0.5817, 0.4662, 0.901], ["O", 0.8014, 0.9029, 0.7926], ["Ga", 0.2256, 0.6051, 0.9011], ["Ga", 0.397, 0.9183, 0.5104], ["O", 0.6214, 0.143, 0.446], ["O", 0.9284, 0.3693, 0.8707], ["O", 0.9166, 0.556, 0.7299], ["O", 0.5563, 0.4672, 0.4763], ["O", 0.5049, 0.3153, 0.8124], ["Ga", 0.0626, 0.3489, 0.9037], ["O", 0.3676, 0.0936, 0.7982], ["O", 0.8204, 0.4709, 0.9443], ["O", 0.4974, 0.7339, 0.9466], ["O", 0.7637, 0.2314, 0.609], ["Ga", 0.5016, 0.1177, 0.9218], ["O", 0.3329, 0.8453, 0.9903], ["O", 0.189, 0.3274, 0.937], ["Ga", 0.0858, 0.0893, 0.844], ["O", 0.7484, 0.6846, 0.5764], ["O", 0.0017, 0.6881, 0.5947], ["O", 0.0421, 0.4793, 0.8021], ["O", 0.1464, 0.716, 0.7632], ["O", 0.3001, 0.5288, 0.9448], ["Ta", 0.7264, 0.0611, 0.7727], ["Ga", 0.2596, 0.0058, 0.6588], ["Ga", 0.8217, 0.3056, 0.9093], ["O", 0.5783, 0.9649, 0.7933], ["O", 0.3902, 0.2338, 0.6098], ["O", 0.0029, 0.2399, 0.6472], ["O", 0.786, 0.3246, 0.4674], ["O", 0.1357, 0.4289, 0.5814], ["O", 0.9479, 0.9991, 0.8426], ["Ga", 0.0187, 0.6169, 0.7699], ["O", 0.92, 0.3079, 0.5503], ["Ga", 0.9572, 0.1348, 0.529], ["O", 0.7628, 0.4784, 0.5322], ["Ga", 0.0081, 0.0425, 0.6263], ["Ga", 0.4333, 0.0838, 0.5895], ["O", 0.2763, 0.3452, 0.8051], ["Ta", 0.8565, 0.9849, 0.8993], ["O", 0.1157, 0.2154, 0.5341], ["Ga", 0.2681, 0.1863, 0.5191], ["O", 0.2471, 0.7724, 0.5948], ["Ga", 0.7657, 0.5241, 0.5867], ["O", 0.4524, 0.5431, 0.7913], ["O", 0.3226, 0.5909, 0.8537], ["O", 0.9909, 0.6984, 0.9521], ["Ga", 0.755, 0.3061, 0.522], ["Ga", 0.919, 0.8315, 0.827], ["O", 0.0765, 0.7902, 0.8471], ["Ga", 0.4532, 0.6764, 0.8281], ["O", 0.107, 0.1892, 0.8856], ["O", 0.8631, 0.0429, 0.6637], ["O", 0.1462, 0.6398, 0.4532], ["O", 0.3538, 0.0594, 0.54], ["O", 0.8115, 0.3083, 0.7014], ["O", 0.9584, 0.8352, 0.7178], ["O", 0.5909, 0.1084, 0.5916], ["O", 0.1982, 0.8595, 0.6777], ["O", 0.1265, 0.3485, 0.7285], ["O", 0.8952, 0.8772, 0.0024], ["O", 0.0812, 0.1859, 0.7977], ["Ga", 0.6285, 0.8028, 0.579], ["O", 0.1216, 0.1288, 0.9796], ["O", 0.9567, 0.2902, 0.9466], ["Ga", 0.905, 0.1825, 0.6935], ["O", 0.2632, 0.1598, 0.4654], ["O", 0.5184, 0.5577, 0.5437], ["O", 0.2931, 0.1407, 0.6896], ["O", 0.3856, 0.3597, 0.9851], ["O", 0.9265, 0.0718, 0.58], ["O", 0.7861, 0.7773, 0.6534], ["O", 0.243, 0.7653, 0.911], ["O", 0.799, 0.8369, 0.8714], ["O", 0.3348, 0.3372, 0.5372], ["O", 0.8995, 0.4679, 0.6134], ["Ga", 0.6063, 0.2788, 0.6053], ["Ga", 0.3909, 0.2439, 0.7802], ["Ga", 0.3923, 0.8197, 0.6024], ["O", 0.5799, 0.2146, 0.9573], ["Ta", 0.392, 0.8562, 0.9351], ["Ga", 0.0473, 0.5408, 0.6112], ["O", 0.5775, 0.606, 0.8736], ["O", 0.6375, 0.1514, 0.7367], ["O", 0.2054, 0.9755, 0.8507], ["O", 0.8778, 0.091, 0.7479], ["Ga", 0.0648, 0.3709, 0.5336], ["O", 0.7792, 0.4728, 0.8002], ["Ga", 0.4642, 0.4775, 0.739], ["O", 0.8228, 0.144, 0.8978], ["O", 0.3953, 0.9677, 0.6283], ["O", 0.06, 0.1174, 0.7052], ["Ga", 0.7523, 0.0781, 0.5777]]}, "structure_after_r2scan": {"lattice_angstrom": [[11.361, 0.0, 0.0], [0.0, 11.361, 0.0], [0.0, 0.0, 32.91]], "sites_fractional": [["Ge", 0.9544, 0.9859, 0.4407], ["Ge", 0.276, 0.2624, 0.425], ["Ge", 0.0394, 0.5251, 0.4395], ["Ge", 0.2328, 0.755, 0.4392], ["Ge", 0.5265, 0.0284, 0.4285], ["Ge", 0.7238, 0.2438, 0.4269], ["Ge", 0.4757, 0.4695, 0.425], ["Ge", 0.7561, 0.7643, 0.4358], ["Ge", 0.1275, 0.3822, 0.3907], ["Ge", 0.3812, 0.1229, 0.3843], ["Ge", 0.1127, 0.8853, 0.3959], ["Ge", 0.3712, 0.6379, 0.3936], ["Ge", 0.6207, 0.3749, 0.3819], ["Ge", 0.8697, 0.1259, 0.3908], ["Ge", 0.6302, 0.8782, 0.3891], ["Ge", 0.8792, 0.623, 0.3965], ["Ge", 0.0007, 0.251, 0.3476], ["Ge", 0.2438, 0.9967, 0.3469], ["Ge", 0.9991, 0.751, 0.349], ["Ge", 0.253, 0.5057, 0.3467], ["Ge", 0.4993, 0.2478, 0.3412], ["Ge", 0.7525, 0.0013, 0.3448], ["Ge", 0.5016, 0.7518, 0.3469], ["Ge", 0.7558, 0.5064, 0.3464], ["Ge", 0.125, 0.125, 0.3021], ["Ge", 0.375, 0.375, 0.3021], ["Ge", 0.125, 0.625, 0.3021], ["Ge", 0.375, 0.875, 0.3021], ["Ge", 0.625, 0.125, 0.3021], ["Ge", 0.875, 0.375, 0.3021], ["Ge", 0.625, 0.625, 0.3021], ["Ge", 0.875, 0.875, 0.3021], ["Ge", 0.0, 0.0, 0.2589], ["Ge", 0.25, 0.25, 0.2589], ["Ge", 0.0, 0.5, 0.2589], ["Ge", 0.25, 0.75, 0.2589], ["Ge", 0.5, 0.0, 0.2589], ["Ge", 0.75, 0.25, 0.2589], ["Ge", 0.5, 0.5, 0.2589], ["Ge", 0.75, 0.75, 0.2589], ["Ge", 0.125, 0.375, 0.2158], ["Ge", 0.375, 0.125, 0.2158], ["Ge", 0.125, 0.875, 0.2158], ["Ge", 0.375, 0.625, 0.2158], ["Ge", 0.625, 0.375, 0.2158], ["Ge", 0.875, 0.125, 0.2158], ["Ge", 0.625, 0.875, 0.2158], ["Ge", 0.875, 0.625, 0.2158], ["Ge", 0.0, 0.25, 0.1726], ["Ge", 0.25, 0.0, 0.1726], ["Ge", 0.0, 0.75, 0.1726], ["Ge", 0.25, 0.5, 0.1726], ["Ge", 0.5, 0.25, 0.1726], ["Ge", 0.75, 0.0, 0.1726], ["Ge", 0.5, 0.75, 0.1726], ["Ge", 0.75, 0.5, 0.1726], ["Ge", 0.125, 0.125, 0.1295], ["Ge", 0.375, 0.375, 0.1295], ["Ge", 0.125, 0.625, 0.1295], ["Ge", 0.375, 0.875, 0.1295], ["Ge", 0.625, 0.125, 0.1295], ["Ge", 0.875, 0.375, 0.1295], ["Ge", 0.625, 0.625, 0.1295], ["Ge", 0.875, 0.875, 0.1295], ["Ge", 0.9975, 0.9994, 0.0849], ["Ge", 0.2487, 0.2494, 0.0832], ["Ge", 0.0002, 0.5006, 0.0857], ["Ge", 0.2523, 0.7505, 0.0847], ["Ge", 0.4938, 0.0028, 0.0847], ["Ge", 0.7515, 0.251, 0.0855], ["Ge", 0.5037, 0.4976, 0.0867], ["Ge", 0.7515, 0.7452, 0.0853], ["Ge", 0.1223, 0.3805, 0.0393], ["Ge", 0.3643, 0.1159, 0.0377], ["Ge", 0.1093, 0.859, 0.0422], ["Ge", 0.3879, 0.627, 0.0427], ["Ge", 0.6299, 0.3773, 0.0422], ["Ge", 0.8706, 0.127, 0.0404], ["Ge", 0.6187, 0.8738, 0.0437], ["Ge", 0.8561, 0.5966, 0.0419], ["Ge", 0.0056, 0.2408, 0.9968], ["Ge", 0.2275, 0.9806, 0.9981], ["Ge", 0.9631, 0.7406, 0.0025], ["Ge", 0.2789, 0.4909, 0.0], ["Ge", 0.4935, 0.2594, 0.0031], ["Ge", 0.7673, 0.969, 0.0024], ["Ge", 0.5364, 0.7229, 0.9994], ["Ge", 0.7045, 0.505, 0.9849], ["Ga", 0.4746, 0.5701, 0.5962], ["O", 0.4215, 0.4094, 0.886], ["Ga", 0.6971, 0.7024, 0.8597], ["Ga", 0.918, 0.5854, 0.9193], ["O", 0.4162, 0.8975, 0.878], ["Ga", 0.0074, 0.0899, 0.7606], ["O", 0.4544, 0.8751, 0.5553], ["O", 0.7176, 0.917, 0.5841], ["Ga", 0.0908, 0.8443, 0.7263], ["Ga", 0.3326, 0.3635, 0.9301], ["O", 0.352, 0.5688, 0.7007], ["Ga", 0.2492, 0.5292, 0.6626], ["Ga", 0.8827, 0.48, 0.836], ["O", 0.5649, 0.3158, 0.5438], ["Ga", 0.1898, 0.155, 0.9321], ["O", 0.3407, 0.8302, 0.8075], ["O", 0.1117, 0.6113, 0.65], ["O", 0.504, 0.1142, 0.866], ["O", 0.6029, 0.7456, 0.8137], ["O", 0.6906, 0.8979, 0.7265], ["Ga", 0.1714, 0.8434, 0.8093], ["O", 0.4783, 0.9837, 0.949], ["O", 0.5974, 0.4693, 0.6113], ["O", 0.6933, 0.6425, 0.7406], ["Ga", 0.2583, 0.3717, 0.5915], ["O", 0.8323, 0.6033, 0.8696], ["Ga", 0.1166, 0.2565, 0.6864], ["O", 0.4922, 0.9653, 0.4749], ["Ga", 0.3604, 0.2654, 0.6705], ["Ga", 0.1029, 0.3577, 0.7836], ["O", 0.1218, 0.0856, 0.6253], ["O", 0.3742, 0.3682, 0.4506], ["O", 0.8574, 0.8693, 0.4559], ["O", 0.0964, 0.9533, 0.7693], ["O", 0.985, 0.0526, 0.4875], ["O", 0.3891, 0.3221, 0.7297], ["O", 0.221, 0.363, 0.656], ["O", 0.8704, 0.7175, 0.7954], ["O", 0.5745, 0.4736, 0.956], ["O", 0.7543, 0.1487, 0.5262], ["Ga", 0.6083, 0.2865, 0.7072], ["Ga", 0.1229, 0.8865, 0.8953], ["Ta", 0.7593, 0.4931, 0.7408], ["Ga", 0.8324, 0.7926, 0.6012], ["O", 0.3449, 0.1975, 0.9232], ["O", 0.5201, 0.2806, 0.6601], ["O", 0.9913, 0.9563, 0.9191], ["O", 0.0663, 0.5248, 0.9], ["Ta", 0.8081, 0.8933, 0.6867], ["Ga", 0.4514, 0.4059, 0.5165], ["O", 0.7493, 0.9664, 0.9483], ["Ga", 0.63, 0.5825, 0.5055], ["Ga", 0.3695, 0.454, 0.8327], ["Ga", 0.0889, 0.7793, 0.6292], ["O", 0.4858, 0.7279, 0.6121], ["Ga", 0.8747, 0.3112, 0.608], ["O", 0.6751, 0.7115, 0.4787], ["O", 0.6608, 0.3485, 0.8821], ["O", 0.2263, 0.9863, 0.9388], ["O", 0.6935, 0.1683, 0.8141], ["Ta", 0.4136, 0.9912, 0.8295], ["O", 0.0109, 0.4627, 0.4872], ["O", 0.3321, 0.5092, 0.6114], ["O", 0.5907, 0.4392, 0.7271], ["O", 0.2754, 0.8225, 0.4853], ["O", 0.9534, 0.8841, 0.6324], ["O", 0.677, 0.6609, 0.9883], ["Ga", 0.7136, 0.7774, 0.7713], ["Ga", 0.5859, 0.2484, 0.8452], ["Ga", 0.567, 0.4769, 0.9018], ["O", 0.7744, 0.9182, 0.7954], ["Ga", 0.2133, 0.6093, 0.9018], ["Ga", 0.3739, 0.9301, 0.5076], ["O", 0.6124, 0.1489, 0.4459], ["O", 0.9133, 0.362, 0.8724], ["O", 0.912, 0.5463, 0.7299], ["O", 0.5484, 0.4731, 0.474], ["O", 0.4802, 0.3259, 0.8124], ["Ga", 0.0482, 0.3508, 0.9063], ["O", 0.3339, 0.1089, 0.7995], ["O", 0.8063, 0.477, 0.9414], ["O", 0.4833, 0.7354, 0.9478], ["O", 0.7301, 0.243, 0.6103], ["Ga", 0.4874, 0.1225, 0.9232], ["O", 0.3235, 0.851, 0.9904], ["O", 0.1756, 0.3313, 0.9391], ["Ga", 0.0744, 0.099, 0.8442], ["O", 0.7123, 0.6921, 0.5753], ["O", 0.968, 0.6978, 0.5943], ["O", 0.0204, 0.4917, 0.8043], ["O", 0.1199, 0.7261, 0.7645], ["O", 0.2857, 0.5338, 0.9463], ["Ta", 0.6902, 0.0583, 0.7737], ["Ga", 0.2264, 0.0157, 0.6582], ["Ga", 0.8025, 0.3089, 0.9113], ["O", 0.5434, 0.9822, 0.7967], ["O", 0.3533, 0.2411, 0.6085], ["O", 0.9621, 0.262, 0.6518], ["O", 0.7758, 0.3255, 0.4681], ["O", 0.1023, 0.4374, 0.5801], ["O", 0.9341, 0.0127, 0.8435], ["Ga", 0.9901, 0.6268, 0.7707], ["O", 0.8905, 0.3161, 0.5507], ["Ga", 0.9268, 0.1411, 0.5289], ["O", 0.7342, 0.4846, 0.5326], ["Ga", 0.9706, 0.0488, 0.6276], ["Ga", 0.401, 0.0927, 0.5876], ["O", 0.2529, 0.3606, 0.8064], ["Ta", 0.841, 0.9899, 0.9014], ["O", 0.0862, 0.2236, 0.5344], ["Ga", 0.2368, 0.1942, 0.5175], ["O", 0.2106, 0.7871, 0.5948], ["Ga", 0.731, 0.5311, 0.5862], ["O", 0.4282, 0.554, 0.7897], ["O", 0.3107, 0.6013, 0.8546], ["O", 0.9729, 0.7055, 0.9496], ["Ga", 0.7248, 0.3136, 0.5205], ["Ga", 0.9033, 0.8529, 0.8275], ["O", 0.0562, 0.7989, 0.8475], ["Ga", 0.4397, 0.6905, 0.8229], ["O", 0.097, 0.1943, 0.8869], ["O", 0.8323, 0.0534, 0.6657], ["O", 0.1416, 0.6355, 0.4548], ["O", 0.3213, 0.0668, 0.5388], ["O", 0.7733, 0.3245, 0.7085], ["O", 0.9325, 0.8333, 0.7161], ["O", 0.5582, 0.1187, 0.5913], ["O", 0.1647, 0.8699, 0.6778], ["O", 0.1026, 0.357, 0.7296], ["O", 0.8922, 0.8788, 0.0039], ["O", 0.0584, 0.1975, 0.7987], ["Ga", 0.5945, 0.8118, 0.5775], ["O", 0.112, 0.132, 0.9815], ["O", 0.9416, 0.2916, 0.9488], ["Ga", 0.8704, 0.1935, 0.697], ["O", 0.2378, 0.1665, 0.4643], ["O", 0.4872, 0.5628, 0.5397], ["O", 0.2606, 0.1491, 0.6893], ["O", 0.3759, 0.3649, 0.986], ["O", 0.8932, 0.0872, 0.5818], ["O", 0.7567, 0.7779, 0.6524], ["O", 0.2261, 0.7694, 0.9122], ["O", 0.7871, 0.842, 0.8727], ["O", 0.3057, 0.3443, 0.5355], ["O", 0.8649, 0.4781, 0.6137], ["Ga", 0.5735, 0.2894, 0.6036], ["Ga", 0.3626, 0.256, 0.7807], ["Ga", 0.3578, 0.8301, 0.6003], ["O", 0.5695, 0.2181, 0.9579], ["Ta", 0.3804, 0.858, 0.9356], ["Ga", 0.0138, 0.5492, 0.6093], ["O", 0.568, 0.6147, 0.8732], ["O", 0.6099, 0.1438, 0.7327], ["O", 0.1918, 0.9808, 0.8505], ["O", 0.8456, 0.1044, 0.7493], ["Ga", 0.033, 0.3781, 0.5315], ["O", 0.7736, 0.457, 0.795], ["Ga", 0.4358, 0.4872, 0.7373], ["O", 0.8002, 0.1481, 0.8995], ["O", 0.3591, 0.978, 0.6266], ["O", 0.0272, 0.1297, 0.7073], ["Ga", 0.7188, 0.0877, 0.5776]]}, "definitions": "The barrier for holes is the channel's valence edge less the insulator's, and that for electrons is the insulator's conduction edge less the channel's. By our own rule, the glass's valence edge passes over one filled level for every 20 anions, which in oxides usually puts it 0.2 to 0.7 eV under the highest, and with nitrogen can put it further. Its conduction edge passes over up to as many empty levels that are spread over fewer than ten atoms.", "run_times": ["r²SCAN and HSE06 on the channel's crystal in our DFT code (8 atoms): 44 s on 16 vCPUs (Intel Xeon).", "melt, quench and vibrations of the glass with PET-MAD, 6 runs (120 atoms): 2,611 to 5,065 s each on 4 vCPUs (AMD EPYC).", "r²SCAN relaxation of the glass in our DFT code, 6 runs (120 atoms): 136 to 478 s each on 16 vCPUs (AMD EPYC, Intel Xeon).", "levels of the glass in our DFT code, once with HSE06 and twice with dielectric-dependent PBE0, 6 runs (120 atoms): 366 to 683 s each on 16 vCPUs (AMD EPYC).", "melt and quench of the insulator on the channel with PET-MAD, 10 runs (250 atoms): 560 to 2,364 s each on 16 vCPUs (AMD EPYC, Intel Xeon).", "r²SCAN relaxation of the stack in our DFT code, 10 runs (250 atoms): 265 to 621 s each on 16 vCPUs (AMD EPYC, Intel Xeon)."]}